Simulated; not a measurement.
{"formula": "Sc4PtC2", "space_group": "Cmcm", "property": "a calculation that gave no result", "of": {"calculation": "magnetocrystalline anisotropy", "settings": {"functional": "r2SCAN", "self-consistent": false}}, "method": {"name": "magnetocrystalline anisotropy, for the crystal as relaxed in r²SCAN", "program": "dft"}, "caution": "The crystal's structure or ground state is in some doubt; see the notes after the results.", "structure": {"cell": {"a": 3.419, "b": 11.176, "c": 11.826}, "sites": [["Sc", "4a", 0, 0, 0], ["Sc", "4c", 0, 0.433, 0.25], ["Sc", "8f", 0, 0.2644, 0.604], ["Pt", "4c", 0, 0.1153, 0.25], ["C", "8f", 0, 0.366, 0.0633]], "relaxed_in": "r²SCAN", "starting_structure": "a calculated one from the Alexandria database"}, "ground_state": {"method": "r²SCAN", "program": "dft", "energy_above_hull_meV_per_atom": 69, "magnetic_order": "ferromagnetic", "kind_of_order_is_decided_in_this_method": false}, "notes_on_the_results": {"notes": ["The anisotropy is not settled, since the spins' response to spin–orbit coupling could not be solved.", "The remaining notes are on the crystal's structure and ground state.", "The magnetic order is undecided, since the lowest states are too close to rank with confidence. DFT often gives a metal weak moments that the real one lacks, so this one's may not be real."]}, "run_times": {"this_calculation": ["r²SCAN single point with force-theorem magnetic anisotropy, stopped by an error (14 atoms, 192 k-points, spin-polarised): 48 s on 16 vCPUs (AMD EPYC)."]}}